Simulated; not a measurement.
{"formula": "Fe2RhBr8", "space_group": "Cm", "property": "band gap", "method": {"name": "HSE06, without phonons or spin–orbit coupling", "program": "dft", "known_error": "In our tests on 44 magnetic insulators of 3d metals, HSE06 missed the measured gap, mostly an edge of absorption, by 0.7 eV on average, and was usually too wide."}, "notes": ["Whether the gap is direct is judged in the zone of the magnetic cell, which is twice as large as the crystal's primitive cell and folds its bands.", "The remaining notes are on the crystal's structure and ground state.", "r²SCAN+U+rVV10 can choose the wrong magnetic order, or give one to a crystal that really has none.", "With a U, an order of the d orbitals can distort a crystal far more than it really does."], "structure": {"cell": {"a": 13.505, "b": 7.492, "c": 6.286, "beta": 90.12}, "sites": [["Fe", "2a", 0, 0, 0], ["Fe", "2a", 0.3256, 0, 0.8423], ["Rh", "2a", 0.1548, 0, 0.4198], ["Br", "2a", 0.3164, 0, 0.231], ["Br", "2a", 0.4934, 0, 0.7449], ["Br", "2a", 0.8351, 0, 0.0893], ["Br", "2a", 0.9931, 0, 0.6185], ["Br", "4b", 0.0859, 0.2385, 0.1778], ["Br", "4b", 0.2249, 0.2327, 0.656]], "relaxed_in": "r²SCAN+U+rVV10 (U = 2.5 eV on Fe)", "starting_structure": "a calculated one from the Open Quantum Materials Database"}, "values": {"band_gap_eV": 1.46, "gap_type": "indirect", "least_direct_gap_eV": 1.56, "sizes_of_the_largest_moments_within_atomic_spheres_μB": {"Fe": 3.89, "Br": 0.19}}, "ground_state": {"method": "r²SCAN+U+rVV10", "program": "dft", "energy_above_hull_meV_per_atom": 98, "band_gap_eV": 1.07, "magnetic_order": "antiferromagnetic"}, "notes_on_the_results": {"notes": ["The remaining notes are on the crystal's structure and ground state.", "The crystal's relaxation began in space group C2/m with 11 atoms in the primitive cell, and didn't keep that symmetry."]}, "run_times": {"this_property": ["HSE06 single point with band energies, 2 runs (22 atoms, 18 k-points, bands at 8 k-points, spin-polarised): 1.9 to 2.2 min each on 32 vCPUs (Intel Xeon).", "PBEsol+U single point, 2 runs (22 atoms, 4 k-points, spin-polarised): 14 to 15 s each on 4 vCPUs (Intel Xeon).", "PBEsol+U search for the lowest filling of the orbitals (22 atoms, 4 k-points, spin-polarised, light settings): 1.9 min on 4 vCPUs (Intel Xeon).", "Together these used 2.4 vCPU-hours."]}}